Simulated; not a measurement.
{"formula": "V2AlC", "space_group": "P6_3/mmc", "property": "the elastic constants, and the bulk, shear and Young's moduli", "method": {"name": "small strains, starting from the crystal as relaxed in optB86b-vdW", "program": "VASP 6.6.1", "run_in": "optB86b-vdW", "as_run": ["VASP strained the relaxed crystal, in optB86b-vdW."], "in_general": "The cell is strained slightly along each independent direction, its atoms are relaxed, and the elastic constants are read from the stresses, in the ground state's own method and magnetic order. The moduli are Hill's means for a dense polycrystal at 0 K. They say how a perfect crystal gives at first, and nothing of when it yields or breaks. Our DFT code, VASP or ABINIT gives the forces and stresses, and our own scripts fit the constants to them. Outside our DFT code they also relax the atoms, and they correct VASP's stress for its cutoff."}, "notes": ["VASP strained the relaxed crystal, in optB86b-vdW."], "values": {"bulk_modulus_in_GPa": 178, "shear_modulus_in_GPa": 135, "Young's_modulus_in_GPa": 324}, "structure": {"cell": {"a": 2.893, "c": 13.076}, "sites": [["V", "4f", "1/3", "2/3", 0.5856], ["Al", "2c", "1/3", "2/3", 0.25], ["C", "2a", 0, 0, 0]], "relaxed_in": "optB86b-vdW", "starting_structure": "a calculated one from the Materials Project"}, "notes_on_the_results": {"notes": ["Elastic constants in GPa (atoms relaxed under strains of about 2%, x along a and y in the plane of a and b): C₁₁ = 344, C₁₂ = 76.4, C₁₃ = 108, C₃₃ = 330, C₄₄ = 153.", "A polycrystal, by Hill's mean: bulk modulus 178 GPa, shear modulus 135 GPa, Young's modulus 324 GPa, Poisson's ratio 0.20."]}, "run_times": {"this_calculation": ["The learned potential PET-OMat, finite-difference Hessian to precondition DFT's relaxation, 4 runs (8 atoms): 9 s each on 4 vCPUs (AMD EPYC), summing to 36 s.", "VASP, optB86b-vdW relaxation in a fixed cell for the elastic constants, 4 runs (8 atoms, 3,174 k-points): from 5.9 min (2 steps) to 46 min (3 steps) on 16 vCPUs, summing to 93 min.", "Together these used 25 vCPU-hours."]}}